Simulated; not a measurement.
{"formula": "MgCo3P2", "space_group": "C2/m", "property": "magnetic ground state among collinear orders", "method": {"name": "r²SCAN", "program": "dft", "known_error": "On metals of V to Ni other than oxides and halides in our tests, it told rightly whether a magnet has a net moment or is an antiferromagnet in 82 of 96, made strong magnets' net moments 14% too large on average, and gave moments to 13 of 22 that have no magnetic order. Its competing phases and elements may have used any of our builds. Put on one zero, their energies agreed within 0.13 meV per atom in nine of ten, but about one magnetic run in fifty ended in another state."}, "notes": ["r²SCAN puts the magnetic metals Cr, Fe and Co too low in energy beside many of their compounds, so one that has been made can seem unstable, most of all where that element is among its competing phases."], "structure": {"cell": {"a": 14.462, "b": 3.542, "c": 8.818, "beta": 107.47}, "sites": [["Mg", "2a", 0, 0, 0], ["Mg", "4i", 0.1577, 0, 0.6995], ["Co", "2d", 0, 0.5, 0.5], ["Co", "4i", 0.0365, 0, 0.3236], ["Co", "4i", 0.2166, 0, 0.3948], ["Co", "4i", 0.3179, 0, 0.0359], ["Co", "4i", 0.3788, 0, 0.7953], ["P", "4i", 0.1944, 0, 0.1318], ["P", "4i", 0.362, 0, 0.5455], ["P", "4i", 0.4593, 0, 0.2148]], "relaxed_in": "r²SCAN", "starting_structure": "a calculated one from the Alexandria database"}, "values": {"magnetic_order": "none", "kind_of_order_is_decided_in_this_method": true, "net_moment_μB_per_formula_unit": 0.0}, "ground_state": {"method": "r²SCAN", "program": "dft", "energy_above_hull_meV_per_atom": 64}, "notes_on_the_results": {"notes": ["No lower state came from starting with parallel or opposed spins. The first, coarse run had moments, which died in the relaxation."]}}